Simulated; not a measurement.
{"formula": "Cs3GaBi2", "space_group": "Ibam", "property": "relaxed structure and formation energy", "method": {"name": "r²SCAN+rVV10", "program": "dft"}, "notes": ["A learned potential took the relaxation's first steps, and DFT finished it. No distortion of lower symmetry was looked for, except any that an order of spins or orbitals brings, so the crystal may be unstable against one.", "The values with spin–orbit coupling rest on a further run, with no atom moved. All the others leave it out.", "The hull is built from a list of measured and predicted phases of these elements, in the same method. Most of those were relaxed by a learned potential and then loosely by DFT, which in a few left the potential's cell as it was.", "Without spin–orbit coupling, which lowers free atoms of Tl, Pb, Bi and Po, the cohesive energy is too high.", "A label such as Cs1 counts that element's sites, in the structure's order.", "The formation energy is relative to bcc Cs, α-Ga and rhombohedral Bi.", "Our list of phases has no other structure of this formula, so none was compared.", "Its two gaps alone don't show whether spin–orbit coupling has inverted the bands.", "Without spin–orbit coupling, the gap in r²SCAN+rVV10 of a compound of Pb, Bi or Po can be far wider than the real one, as it is in PbTe and Bi₂Te₃.", "With spin–orbit coupling a gap in r²SCAN+rVV10 is usually too narrow, unless the bands are inverted, so it needn't be nearer the real one than the gap without."], "caution": "Some of these results are doubtful; see the notes after them.", "values": {"formation_energy_eV_per_atom": -0.478, "energy_above_hull_meV_per_atom": 38, "cohesive_energy_eV_per_atom": 2.22, "band_gap_eV": 0.38, "gap_is_direct": false, "least_direct_gap_eV": 0.4, "density_g_per_cm3": 5.32, "volume_Å3_per_atom": 46.13, "magnetic_order": "none", "formation_energy_with_spin_orbit_eV_per_atom": -0.477, "band_gap_with_spin_orbit_eV": 0.1, "least_direct_gap_with_spin_orbit_eV": 0.13, "dimensions_of_bonding": 3, "is_polar": false, "nearest_neighbours_Å": {"Ga–Bi": 2.85, "Cs–Bi": 3.72, "Cs–Cs": 3.8}, "neighbours": {"Cs1": "6 Cs (2 at 3.80 and 4 at 4.19 Å) and 4 Bi at 3.83 Å", "Cs2": "5 Bi (1 at 3.72, 3 at 4.01 and 1 at 4.17 Å), 2 Ga at 3.83 Å and 4 Cs (2 at 4.19 and 2 at 4.66 Å)", "Ga": "4 Bi at 2.85 Å, 2 Ga at 3.80 Å and 4 Cs at 3.83 Å", "Bi": "2 Ga at 2.85 Å (84° apart) and 6 Cs (1 at 3.72, 2 at 3.83 and 3 at 4.01 Å) [1 more Cs at 4.17 Å]"}, "lowest_mixture_of_other_formulas": [{"formula": "Cs6GaBi3", "space_group": "P2_1/m", "share_of_atoms": 0.526, "formation_energy_eV_per_atom": -0.56, "structure_is_by_analogy": true}, {"formula": "Cs2GaBi2", "space_group": "Pnma", "share_of_atoms": 0.439, "formation_energy_eV_per_atom": -0.487, "structure_is_by_analogy": true}, {"formula": "CsGa3", "space_group": "I-4m2", "share_of_atoms": 0.035, "formation_energy_eV_per_atom": -0.247, "structure_is_from": "the Materials Project"}], "energy_above_that_mixture_meV_per_atom": 38}, "structure": {"cell": {"a": 9.088, "b": 16.051, "c": 7.591}, "sites": [["Cs", "4a", 0, 0, 0.25], ["Cs", "8j", 0.2151, 0.3321, 0], ["Ga", "4b", 0.5, 0, 0.25], ["Bi", "8j", 0.1703, 0.5907, 0]], "relaxed_in": "r²SCAN+rVV10", "before_relaxation": {"source": "a calculated one, made by putting other elements into a structure from the Materials Project or the Crystallography Open Database and relaxing it with the learned potential PET-OMat", "space_group": "Ibam", "cell": {"a": 9.57, "b": 16.223, "c": 7.849}, "sites": [["Cs", "4a", 0, 0, 0.25], ["Cs", "8j", 0.1893, 0.3276, 0], ["Ga", "4b", 0.5, 0, 0.25], ["Bi", "8j", 0.1734, 0.5841, 0]]}}, "notes_on_the_results": {"notes": ["With a gap as narrow as this crystal's, r²SCAN+rVV10 can put the wrong valley lowest, as it does in Ge.", "No moments survive from a start with parallel spins.", "The band gap is indirect, from a point near k = (0, 0.45, 0) to Γ. At their nearest, the two edges' k-points lie 0.17 Å⁻¹ apart. The least direct gap lies at Γ. Here k is in the reciprocal axes of the conventional cell."], "on_the_method": {"known_error": "On compounds with a large volume per atom in our tests, it missed measured formation enthalpies by 0.06 eV per atom and volumes by 1.7% on average. Its competing phases and elements may have used any of our builds. Put on one zero, their energies agreed within 0.13 meV per atom in nine of ten, but about one magnetic run in fifty ended in another state."}}, "run_times": {"relaxation_and_ground_state": ["The learned potential PET-MAD, first guess at the structure, which DFT may not use (12 atoms): 25 s on 4 vCPUs (AMD EPYC).", "r²SCAN+rVV10 single point, 2 runs (12 atoms): 14 s (24 k-points) and 37 s (16 k-points, spin-polarised) on 4 vCPUs (Intel Xeon).", "r²SCAN+rVV10 relaxation, 2 runs (12 atoms): 10 s (32 k-points, 7 steps) and 10 s (75 k-points, 2 steps) on 16 vCPUs.", "r²SCAN+rVV10 single point with band energies, 2 runs (12 atoms, 48 k-points): 11 s (bands at 32 k-points) and 33 s (bands at 66 k-points) on 16 vCPUs (Intel Xeon).", "r²SCAN+rVV10+SOC single point with band energies, 2 runs (12 atoms, 24 k-points): 19 s (bands at 11 k-points) and 29 s (with a search for the band edges over many further k-points) on 16 vCPUs (Intel Xeon).", "Together these used 35 vCPU-minutes."]}}